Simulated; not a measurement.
{"formula": "C3H9Cl3GaOP", "space_group": "Cc", "property": "large polarons", "method": {"name": "r²SCAN+rVV10, by Fröhlich's model and Feynman's solution of it, from the band masses, the Born charges and the vibrations at Γ, with the response to a field in r²SCAN", "program": "dft", "known_error": "In our tests on six simple semiconductors and halides, the electrons' coupling lay within 20% of the value that follows from measurements in five (listed by Devreese, arXiv:cond-mat/0004497) and was half of it in CuCl (whose measured phonon we took from memory), and holes, edges of d or f bands and compounds of Pb, Bi or Po weren't tested."}, "notes": ["Masses are in electron masses, at the polar phonons' energy from each band edge, and α is the Fröhlich coupling. The model leaves out short-range forces, which can trap a carrier whatever its α.", "Here k is in the reciprocal vectors of the cell that is given.", "The remaining notes are on the crystal's structure and ground state.", "In a crystal of molecules, the gap in r²SCAN+rVV10 was typically 35 to 45% narrower than by G₀W₀ in our tests."], "caution": "Some of these results are doubtful; see the notes after them.", "values": {"electron_frohlich_coupling": 2.78, "electron_polaron_binding_meV": 77, "electron_polaron_mass_m_e": 1.3, "hole_frohlich_coupling": 7.6, "hole_polaron_binding_meV": null, "hole_polaron_mass_m_e": null, "mean_longitudinal_polar_phonon_meV": 27}, "structure": {"cell": {"a": 8.114, "b": 10.113, "c": 12.179, "beta": 106.47}, "sites": [["Ga", "4a", -0.0001, 0.2471, -0.0028], ["H", "4a", 0.0373, 0.1021, 0.3008], ["H", "4a", 0.0257, 0.3113, 0.6978], ["H", "4a", 0.0279, 0.1921, 0.5908], ["H", "4a", 0.0687, 0.3623, 0.5691], ["H", "4a", 0.2836, 0.1706, 0.8726], ["H", "4a", 0.2808, 0.0441, 0.7698], ["H", "4a", 0.3348, 0.4423, 0.8192], ["H", "4a", 0.383, 0.4851, 0.6905], ["H", "4a", 0.4779, 0.1207, 0.844], ["C", "4a", 0.087, 0.2829, 0.6321], ["C", "4a", 0.3405, 0.1368, 0.8064], ["C", "4a", 0.401, 0.4104, 0.7574], ["P", "4a", 0.3112, 0.2576, 0.6962], ["O", "4a", 0.3982, 0.2042, 0.6082], ["Cl", "4a", 0.1388, 0.0629, 0.043], ["Cl", "4a", 0.1758, 0.4062, 0.9868], ["Cl", "4a", 0.3019, 0.2686, 0.3348]], "relaxed_in": "r²SCAN+rVV10", "starting_structure": "a measured one from the Crystallography Open Database"}, "ground_state": {"method": "r²SCAN+rVV10", "program": "dft", "energy_above_hull_meV_per_atom": 0, "magnetic_order": "none"}, "notes_on_the_results": {"notes": ["ε∞ is 2.48 and ε₀ is 3.67, and 1/ε∞ − 1/ε₀, as a mean over directions, is 0.130. The longitudinal polar modes that screen most lie between 9 and 120 meV. One mean stands for them only roughly.", "Electrons, at Γ: the conductivity mass is 0.72, and α uses ⟨√m⟩² = 0.72. Summed over the polar modes, α is 2.78, and with a mean phonon of 27 meV the length √(ħ/2mω) is 14.1 Å. The polaron is bound by 76.8 meV, and its mass is 1.3.", "Holes, at the zone-boundary point k = (0, 1, 0): the conductivity mass is 4.9, and α uses ⟨√m⟩² = 5.6. Summed over the polar modes, α is 7.60, and with a mean phonon of 27 meV the length √(ħ/2mω) is 5.0 Å. The polaron is bound by 245 meV, and its mass is 240. With the band's anisotropy, the coupling is taken to add to the polaron's mass as α = 8.64 would in a round band. By direction and band, the masses run from about 2.9 to 11 or more, so one mass stands for them only roughly. The polaron's binding and mass count as no value, since so strongly coupled a carrier may well trap itself and hop, which a large polaron's model doesn't describe.", "The lowest vibration at Γ, at 26 cm⁻¹, is too near zero to tell whether the crystal would distort."]}, "run_times": {"this_property": ["r²SCAN+rVV10 finite-difference Γ-point phonons with their ground state (36 atoms, 24 k-points): 4.9 min on 16 vCPUs (AMD EPYC).", "r²SCAN DFPT permittivity and Born charges with their ground state (36 atoms, 24 k-points, further k-points of its own for the field's response): 14 s on 16 vCPUs (AMD EPYC).", "r²SCAN+rVV10 single point with band energies, 2 runs (36 atoms, 24 k-points, bands at 105 k-points): 21 to 22 s each on 16 vCPUs (AMD EPYC).", "Together these used 93 vCPU-minutes."]}}